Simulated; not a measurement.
{"formula": "HgPtO2", "space_group": "R-3m", "property": "plasma frequency and Fermi velocity", "method": {"name": "r²SCAN", "program": "The DFT code and BoltzTraP2 26.3.1", "known_error": "In our tests on 28 metals, its plasma frequencies missed the measured ones by 13% in the median and were mostly too high, most of all in the magnets Fe and FeSn, at 1.7 and 2.6 times the measured."}, "notes": ["BoltzTraP2 interpolated the bands from 306 irreducible k-points. The sums over the Fermi surface are at 300 K, without spin–orbit coupling. The plasma frequency is Drude's, unscreened. All electrons are taken to have one mean free path λ, which isn't calculated. Correlations that make electrons heavier are left out."], "values": {"plasma_frequency_eV": 1.83, "rms_fermi_velocity_1e5_m_per_s": 2.4, "resistivity_times_mean_free_path_1e-16_ohm_m2": 41.0, "lowest_plasma_frequency_eV": 1.17, "highest_plasma_frequency_eV": 2.09, "resistivity_times_mean_free_path_along_best_axis_1e-16_ohm_m2": 35.5, "resistivity_times_mean_free_path_along_worst_axis_1e-16_ohm_m2": 59.8}, "structure": {"cell": {"a": 3.148, "c": 22.946}, "sites": [["Hg", "3a", 0, 0, 0], ["Pt", "3b", 0, 0, 0.5], ["O", "6c", 0, 0, 0.1257]], "relaxed_in": "r²SCAN", "starting_structure": "a calculated one from the Materials Project"}, "ground_state": {"method": "r²SCAN", "program": "dft", "energy_above_hull_meV_per_atom": 124, "magnetic_order": "none"}, "notes_on_the_results": {"notes": ["The plasma frequency is 2.09 eV in the ab plane and 1.17 along c, with a root mean square of 1.83. On their own k-mesh, these sums have 0.37 states per eV and atom at the Fermi level.", "The resistivity times λ is 35.5 × 10⁻¹⁶ Ω m² in the ab plane and 59.8 along c, with a harmonic mean of 41.0."]}, "run_times": {"this_property": ["r²SCAN single point with band energies, 3 runs (4 atoms, 784 k-points): from 12 s (bands at 306 k-points) to 19 s (bands at 320 k-points) on 4 vCPUs (Intel Xeon), summing to 44 s.", "BoltzTraP2, band interpolation and Boltzmann transport, 2 runs (4 atoms): 6 s (2 bands, 130 irreducible k-points) and 7 s (3 bands, 306 irreducible k-points) on 4 vCPUs (AMD EPYC).", "Together these used 3.8 vCPU-minutes."]}}